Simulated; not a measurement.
{"material": "amorphous SiO₂/largely crystalline HfO₂ with an oxide layer of 75% W and 25% Mo", "family": "dipole layers between amorphous silica and largely crystalline hafnia", "design": {"dopant": "W", "codopant": "Mo", "share": 25}, "added_cations_1e14_per_cm2": {"Mo": 1.81, "W": 5.44}, "method": "Learned potentials made this structure. NEP89 quenched the two films, and PET-MAD relaxed them, and then, with every mass set to 25 u, melted the middle of the stack at 5000 K, held it at 3200 K for 4.5 ps, cooled it to 1400 K in 9 ps and then to 100 K, and relaxed it. r²SCAN at 500 eV (PAW, Γ point, dipole correction) then relaxed it for up to 12 steps, towards 0.12 eV/Å. Atoms tagged 0 stayed where the potentials put them, and those tagged 2 moved as one body. The undoped stacks' and crystalline oxides' values were calculated beforehand in the DFT code, with the same PAW files. A threshold shift is the vacuum step of a blank, which is the same stack with a layer of HfO₂, less this stack's.", "check_against_measurements": "This method missed its check: for six elements, differences between mean shifts were 0.32 V off, where 0.25 was allowed and predicting no change gives 0.44. That supports a large change's direction, and not its size. The other quantities are unchecked. No measured shift was compared for Mo. No measured shift was compared for W.", "limits": "There is no silicon channel, gate metal or fixed charge, and the layer was put at the interface by hand. The potentials have no explicit long-range electrostatics. PET-MAD's energies favour large dipoles more than r²SCAN's do, so it probably exaggerates differences between layers. The slab's free faces can set its gap. The melt's height is fixed by an assumed volume for each oxide, which the added thickness mostly repeats.", "note": "This is one small glass. Its step scatters from glass to glass by 0.6 to 1.2 V, depending on the layer, so only the mean of many is a prediction. A state's shares are as the DFT code divides it among the atoms, and another division would give other shares.", "zero_of_the_shifts": "The blank only adds HfO₂ to HfO₂, which should shift nothing, yet its vacuum step lies 0.26 ± 0.05 V from that of the stack with no layer, for an unknown cause. So the zero of these shifts is unsure by about that much, and those from the blank were mostly more negative than the measured ones. This layer's mean shift is negative from the blank and positive from the stack with no layer, so the calculation doesn't show which way it moves a threshold.", "threshold_shift_of_all_cells_V": {"mean": -0.197, "standard_error": 0.074, "cells": 125, "mean_from_the_stack_with_no_layer": 0.069}, "r2SCAN": {"vacuum_step_hafnia_less_silica_eV": -2.614, "slab_gap_eV": 1.754, "highest_filled_state_shares": {"O": 0.95, "Si": 0.05, "Hf": 0.0, "W": 0.0, "Mo": 0.0}, "lowest_empty_state_shares": {"O": 0.38, "Si": 0.0, "Hf": 0.07, "W": 0.54, "Mo": 0.0}, "threshold_shift_V": 0.76, "largest_force_left_eV_per_angstrom": 0.327, "dopants": {"Mo": {"effective_coordination_number": 3.78, "oxygen_bond_angstrom": 1.762, "share_of_its_oxygens_on_Si": 0.38, "share_of_its_oxygens_on_Hf": 0.25}, "W": {"effective_coordination_number": 4.46, "oxygen_bond_angstrom": 1.82, "share_of_its_oxygens_on_Si": 0.12, "share_of_its_oxygens_on_Hf": 0.52}}, "Si_O_Si_bridges": 44, "oxygens_on_one_Si": 9, "O_O_bonds": 0}, "structure_from_the_learned_potentials": {"cell_angstrom": [10.5, 10.5, 31.0], "elements": "O O O O O O O O O O Si O O Si O Si O Si Si Si O O Si O Si Si O O O O O O O O O Si Si Si Si O O O O Si Si Si Si O O O O O O Si O Si Si Si O Si Si O O O Si O O O O O O O Hf O O Hf O O O Hf Hf O Hf O Hf Hf Hf Hf O Hf O O Hf O O O Hf Hf Hf O O O O O O O O O O O O Hf Hf O Hf Hf O O O Hf O O Hf O O O O O Hf O O O O O O Hf O O Hf O O O O Hf O W O O O O O W O O O O O W W O O W O O O W O O Mo O O O O Mo O O", "tags": "00000010100110011001011100111000000101111111001101010010101110101011111111121122221111221121212211222221111222121122121111112121212212212211222211111111111111111111111111111111", "positions_angstrom": [[5.554, 1.892, 6.374], [6.562, 4.452, 5.866], [10.26, 9.547, 7.811], [0.335, 1.472, 8.93], [4.855, 10.169, 7.738], [3.696, 0.195, 5.398], [1.556, 8.318, 15.224], [0.95, 10.071, 5.484], [3.64, 0.849, 11.993], [6.982, 8.707, 7.839], [5.445, 3.518, 6.668], [5.488, 9.576, 12.497], [6.393, 2.119, 10.554], [2.313, 3.588, 6.302], [0.058, 5.784, 8.077], [3.492, 7.477, 9.847], [10.344, 7.655, 12.469], [0.138, 5.9, 6.462], [1.889, 1.726, 8.534], [8.496, 0.394, 13.283], [4.656, 7.613, 8.644], [1.943, 7.236, 9.305], [3.944, 9.768, 12.103], [8.124, 3.556, 9.283], [2.177, 0.62, 5.858], [10.296, 10.442, 9.14], [5.549, 5.839, 12.906], [3.548, 3.498, 11.462], [9.084, 2.668, 11.646], [8.821, 9.131, 5.781], [3.919, 3.954, 6.21], [5.776, 3.847, 8.258], [0.394, 7.495, 6.113], [2.238, 0.575, 7.466], [6.264, 9.827, 5.598], [6.727, 9.302, 11.371], [7.304, 8.705, 6.226], [2.96, 4.987, 11.311], [0.793, 6.055, 9.517], [2.991, 9.387, 13.377], [0.244, 9.556, 10.425], [6.494, 5.244, 10.481], [3.485, 8.789, 10.833], [4.198, 5.934, 13.767], [7.601, 5.665, 6.308], [6.919, 4.729, 9.062], [9.846, 9.018, 11.712], [7.512, 0.401, 11.986], [7.612, 5.646, 7.93], [6.23, 7.685, 11.21], [9.173, 5.46, 5.862], [1.35, 2.307, 12.282], [2.057, 3.175, 7.849], [10.387, 9.056, 6.269], [2.677, 1.651, 9.895], [5.102, 0.3, 6.254], [6.604, 6.256, 11.754], [5.566, 8.991, 8.604], [1.61, 4.912, 10.382], [2.742, 2.073, 11.469], [9.696, 6.196, 12.054], [7.103, 7.134, 5.771], [8.333, 8.772, 11.229], [1.957, 2.213, 5.435], [3.132, 8.684, 14.791], [1.336, 4.87, 5.952], [6.031, 9.764, 9.95], [8.104, 6.119, 12.344], [2.894, 5.607, 12.835], [9.976, 6.256, 10.44], [3.894, 6.071, 10.544], [9.898, 10.168, 12.853], [5.01, 2.733, 19.988], [10.214, 1.554, 19.946], [8.373, 6.85, 21.952], [1.332, 7.16, 24.07], [6.335, 4.055, 16.528], [4.706, 6.172, 17.44], [8.332, 5.794, 25.546], [10.082, 4.495, 25.175], [4.835, 1.911, 24.073], [4.835, 5.791, 25.542], [10.071, 5.506, 21.468], [6.68, 1.521, 19.975], [10.311, 3.043, 13.362], [8.363, 8.137, 20.383], [6.58, 9.743, 25.172], [6.585, 4.498, 25.173], [2.565, 4.421, 16.738], [6.559, 0.187, 21.452], [6.581, 8.271, 23.78], [8.324, 4.356, 21.686], [1.331, 1.909, 24.074], [3.084, 7.129, 20.09], [1.331, 8.6, 25.595], [8.33, 0.542, 25.549], [5.051, 8.034, 20.072], [10.055, 0.194, 21.51], [10.08, 9.745, 25.173], [3.083, 3.02, 23.788], [10.082, 3.021, 23.787], [8.329, 8.6, 25.592], [4.836, 3.351, 25.599], [1.294, 7.975, 18.044], [1.376, 9.594, 21.712], [4.907, 6.856, 21.926], [6.647, 4.01, 19.892], [4.829, 0.542, 25.545], [10.082, 8.27, 23.783], [3.082, 8.272, 23.783], [3.734, 2.336, 15.843], [8.332, 7.159, 24.068], [3.136, 5.716, 21.52], [8.552, 2.938, 18.086], [4.831, 7.159, 24.068], [3.083, 4.495, 25.175], [8.392, 1.601, 21.878], [1.333, 5.79, 25.543], [4.374, 3.598, 18.338], [6.554, 5.395, 21.424], [6.682, 6.783, 19.981], [1.287, 6.841, 21.927], [1.236, 8.188, 20.2], [10.076, 6.859, 20.003], [8.333, 3.352, 25.599], [8.329, 9.556, 21.849], [10.08, 5.742, 23.587], [4.632, 4.367, 21.268], [8.332, 1.908, 24.074], [4.855, 1.574, 21.88], [1.332, 3.349, 25.602], [3.075, 0.493, 23.588], [2.94, 2.1, 20.227], [3.082, 5.744, 23.588], [10.078, 0.493, 23.589], [3.022, 0.386, 21.442], [4.832, 8.599, 25.596], [6.579, 0.493, 23.588], [8.308, 2.876, 20.179], [4.64, 9.604, 21.333], [1.329, 0.54, 25.547], [6.584, 5.743, 23.585], [6.585, 3.022, 23.785], [3.081, 9.746, 25.173], [4.375, 8.704, 18.325], [4.512, 4.618, 16.789], [3.95, 7.321, 14.584], [6.724, 9.572, 17.041], [3.628, 9.614, 16.036], [4.379, 4.838, 14.932], [2.011, 0.84, 17.209], [8.156, 4.184, 16.827], [10.355, 4.954, 12.837], [8.472, 5.729, 17.53], [1.402, 2.995, 18.394], [9.34, 8.428, 16.496], [10.105, 3.992, 20.071], [2.15, 2.607, 16.469], [3.458, 10.208, 17.865], [8.91, 1.74, 14.012], [6.718, 9.273, 19.956], [1.125, 2.79, 20.124], [8.711, 0.496, 9.463], [1.216, 1.673, 21.906], [1.644, 4.33, 21.184], [7.602, 8.773, 15.814], [0.433, 5.983, 16.256], [9.109, 4.007, 15.366], [8.051, 2.031, 10.339], [2.476, 9.955, 19.498], [7.75, 9.88, 14.364], [1.026, 2.666, 15.109], [6.786, 7.328, 15.396], [0.5, 7.625, 16.515], [9.991, 9.344, 19.942], [4.551, 0.935, 18.393]]}, "structure_after_r2SCAN": {"cell_angstrom": [10.5, 10.5, 31.0], "elements": "O O O O O O O O O O Si O O Si O Si O Si Si Si O O Si O Si Si O O O O O O O O O Si Si Si Si O O O O Si Si Si Si O O O O O O Si O Si Si Si O Si Si O O O Si O O O O O O O Hf O O Hf O O O Hf Hf O Hf O Hf Hf Hf Hf O Hf O O Hf O O O Hf Hf Hf O O O O O O O O O O O O Hf Hf O Hf Hf O O O Hf O O Hf O O O O O Hf O O O O O O Hf O O Hf O O O O Hf O W O O O O O W O O O O O W W O O W O O O W O O Mo O O O O Mo O O", "tags": "00000010100110011001011100111000000101111111001101010010101110101011111111121122221111221121212211222221111222121122121111112121212212212211222211111111111111111111111111111111", "positions_angstrom": [[5.554, 1.892, 6.374], [6.562, 4.452, 5.866], [10.26, 9.547, 7.811], [0.335, 1.472, 8.93], [4.855, 10.169, 7.738], [3.696, 0.195, 5.398], [1.838, 7.764, 15.071], [0.95, 10.071, 5.484], [3.477, 0.8, 12.071], [6.982, 8.707, 7.839], [5.445, 3.518, 6.668], [5.426, 9.702, 12.471], [6.324, 1.978, 10.566], [2.313, 3.588, 6.302], [0.058, 5.784, 8.077], [3.486, 7.462, 9.82], [10.36, 7.56, 12.444], [0.138, 5.9, 6.462], [1.889, 1.726, 8.534], [8.536, 0.219, 13.314], [4.656, 7.613, 8.644], [1.945, 7.2, 9.291], [3.892, 9.749, 12.045], [8.07, 3.525, 9.368], [2.177, 0.62, 5.858], [10.296, 10.442, 9.14], [5.663, 5.373, 12.844], [3.561, 3.432, 11.409], [8.96, 2.636, 11.744], [8.821, 9.131, 5.781], [3.919, 3.954, 6.21], [5.776, 3.847, 8.258], [0.394, 7.495, 6.113], [2.238, 0.575, 7.466], [6.264, 9.827, 5.598], [6.725, 9.235, 11.477], [7.304, 8.705, 6.226], [2.994, 4.933, 11.288], [0.818, 6.006, 9.498], [2.95, 9.158, 13.253], [0.235, 9.513, 10.398], [6.519, 5.418, 10.402], [3.485, 8.811, 10.744], [4.352, 5.678, 13.701], [7.601, 5.665, 6.308], [6.919, 4.729, 9.062], [9.846, 8.913, 11.659], [7.545, 0.284, 12.029], [7.612, 5.646, 7.93], [6.241, 7.643, 11.74], [9.173, 5.46, 5.862], [1.298, 2.297, 12.2], [2.057, 3.175, 7.849], [10.387, 9.056, 6.269], [2.7, 1.592, 9.875], [5.102, 0.3, 6.254], [6.676, 6.141, 11.838], [5.566, 8.991, 8.604], [1.657, 4.867, 10.348], [2.706, 2.043, 11.433], [9.763, 6.076, 12.045], [7.103, 7.134, 5.771], [8.329, 8.671, 11.187], [1.957, 2.213, 5.435], [3.299, 8.373, 14.564], [1.336, 4.87, 5.952], [6.058, 9.578, 10.014], [8.185, 5.939, 12.359], [2.977, 5.432, 12.864], [10.008, 6.154, 10.436], [3.894, 6.092, 10.593], [9.93, 10.037, 12.828], [5.122, 1.938, 19.718], [10.335, 0.8, 19.648], [8.473, 6.065, 21.689], [1.433, 6.333, 23.798], [6.424, 3.685, 16.378], [4.859, 5.567, 17.791], [8.432, 4.967, 25.274], [10.183, 3.668, 24.903], [4.935, 1.084, 23.801], [4.935, 4.964, 25.27], [10.165, 4.734, 21.22], [6.818, 0.727, 19.732], [10.267, 2.926, 13.328], [8.455, 7.34, 20.101], [6.681, 8.917, 24.9], [6.686, 3.671, 24.901], [2.708, 3.975, 16.719], [6.619, -0.648, 21.155], [6.681, 7.444, 23.508], [8.396, 3.577, 21.431], [1.432, 1.082, 23.802], [3.15, 6.401, 19.839], [1.432, 7.773, 25.323], [8.431, -0.285, 25.277], [5.142, 7.177, 19.624], [10.137, -0.577, 21.218], [10.181, 8.918, 24.901], [3.184, 2.194, 23.516], [10.183, 2.194, 23.515], [8.43, 7.774, 25.32], [4.936, 2.524, 25.327], [1.371, 7.21, 17.81], [1.47, 8.81, 21.44], [5.009, 6.071, 21.633], [6.732, 3.217, 19.641], [4.929, -0.285, 25.273], [10.183, 7.444, 23.511], [3.183, 7.445, 23.511], [3.796, 1.995, 15.46], [8.432, 6.332, 23.796], [3.234, 4.963, 21.25], [8.666, 2.436, 17.823], [4.932, 6.333, 23.796], [3.184, 3.668, 24.903], [8.525, 0.822, 21.62], [1.434, 4.963, 25.271], [4.523, 2.848, 18.051], [6.631, 4.611, 21.153], [6.819, 5.968, 19.713], [1.385, 6.058, 21.676], [1.313, 7.417, 19.928], [10.19, 6.083, 19.764], [8.434, 2.525, 25.327], [8.408, 8.77, 21.554], [10.18, 4.915, 23.315], [4.702, 3.595, 20.974], [8.433, 1.082, 23.802], [4.962, 0.763, 21.609], [1.432, 2.522, 25.33], [3.175, -0.334, 23.316], [3.041, 1.349, 20.001], [3.183, 4.917, 23.316], [10.178, -0.334, 23.317], [3.12, -0.426, 21.158], [4.932, 7.772, 25.324], [6.68, -0.334, 23.316], [8.412, 2.122, 19.925], [4.687, 8.798, 20.949], [1.43, -0.286, 25.275], [6.684, 4.916, 23.313], [6.686, 2.195, 23.513], [3.181, 8.92, 24.901], [4.41, 8.087, 18.005], [4.611, 4.183, 16.781], [4.293, 7.16, 14.328], [7.02, 8.855, 16.994], [3.818, 9.273, 15.812], [4.45, 4.736, 15.02], [2.207, 0.388, 16.987], [8.244, 3.781, 16.689], [10.446, 4.861, 12.849], [8.599, 5.276, 17.483], [1.538, 2.433, 18.222], [9.568, 7.817, 16.079], [10.197, 3.215, 19.881], [2.293, 2.165, 16.279], [3.549, 9.648, 17.646], [8.947, 1.54, 14.072], [6.787, 8.444, 19.68], [1.241, 2.04, 19.912], [8.71, 0.505, 9.484], [1.301, 0.882, 21.648], [1.738, 3.563, 20.985], [7.802, 8.278, 15.59], [0.631, 5.348, 15.864], [9.166, 3.785, 15.206], [7.986, 1.977, 10.388], [2.492, 9.295, 19.196], [7.816, 9.599, 14.324], [1.054, 2.33, 15.057], [6.977, 6.87, 15.081], [0.699, 6.974, 16.206], [10.072, 8.575, 19.667], [4.723, 0.267, 18.246]]}, "run_times": ["melt and quench of 2 cells with the learned potential PET-MAD, 64 runs (176 atoms): 2,081 to 5,469 s each on 4 vCPUs (AMD EPYC, Intel Xeon).", "r²SCAN relaxation, 127 runs (176 atoms): 154 to 815 s each on 16 vCPUs (AMD EPYC, Intel Xeon).", "HSE06 single point, 4 runs (176 atoms): 682 to 804 s each on 16 vCPUs (AMD EPYC, Intel Xeon)."]}